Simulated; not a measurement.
{"formula": "HfNb3Cr8", "space_group": "P3m1", "property": "relaxed structure and formation energy", "method": {"name": "r²SCAN", "program": "dft", "known_error": "On magnetic metals in our tests, it missed measured formation enthalpies by 0.08 eV per atom and volumes by 2% on average. Its competing phases and elements may have used any of our builds. Put on one zero, their energies agreed within 0.13 meV per atom in nine of ten, but about one magnetic run in fifty ended in another state."}, "notes": ["A learned potential took the relaxation's first steps, and DFT finished it. No distortion of lower symmetry was looked for, except any that an order of spins or orbitals brings, so the crystal may be unstable against one.", "The values with spin–orbit coupling rest on a further run, with no atom moved and the spins started along c. All the others leave it out.", "The hull is built from a list of measured and predicted phases of these elements, in the same method. Most of those were relaxed by a learned potential and then loosely by DFT, which in a few left the potential's cell as it was.", "In our tests the cohesive energies of 22 transition metals missed by 0.4 eV per atom on average, and a compound carries its elements' errors in proportion.", "The states at the Fermi level are averaged over about 0.1 eV.", "A label such as Nb1 counts that element's sites, in the structure's order.", "Our list of phases has no other structure of this formula, so none was compared.", "r²SCAN puts the magnetic metals Cr, Fe and Co too low in energy beside many of their compounds, so one that has been made can seem unstable, most of all where that element is among its competing phases. In our tests, the formation energies of CoSb, Co₂P, Zr₂Co, HfCo₂, FeGe, FeSi and Cr₃Si lay about 0.1 to 0.2 eV per atom above measured ones, but those of Pt's alloys with Cr or Fe (CrPt₃, FePt, FePt₃ and Fe₃Pt) lay about as far below."], "caution": "Some of these results are doubtful; see the notes after them.", "values": {"formation_energy_eV_per_atom": 0.144, "energy_above_hull_meV_per_atom": 144, "cohesive_energy_eV_per_atom": 4.32, "band_gap_eV": 0.0, "states_at_fermi_level_per_eV_per_atom": 0.58, "unenhanced_sommerfeld_coefficient_mJ_per_K2_per_mol_of_atoms": 1.38, "density_g_per_cm3": 8.61, "volume_Å3_per_atom": 14.03, "magnetic_order": "ferrimagnetic", "kind_of_order_is_decided_in_this_method": true, "net_moment_μB_per_formula_unit": 0.08, "formation_energy_with_spin_orbit_eV_per_atom": 0.141, "band_gap_with_spin_orbit_eV": 0.0, "states_at_fermi_level_with_spin_orbit_per_eV_per_atom": 0.59, "dimensions_of_bonding": 3, "is_polar": true, "nearest_neighbours_Å": {"Cr–Cr": 2.41, "Nb–Cr": 2.84, "Hf–Cr": 2.88}, "neighbours": {"Hf": "12 Cr (3 at 2.88, 3 at 2.89 and 6 at 2.90 Å) and 4 Nb (3 at 3.00 and 1 at 3.07 Å)", "Nb1": "12 Cr (3 at 2.84, 3 at 2.87 and 6 at 2.89 Å), 3 Nb at 2.99 Å and 1 Hf at 3.07 Å", "Nb2": "12 Cr (3 at 2.85, 3 at 2.87 and 6 at 2.89 Å) and 4 Nb (3 at 2.99 and 1 at 3.06 Å)", "Nb3": "12 Cr (3 at 2.87, 6 at 2.89 and 3 at 2.90 Å), 3 Hf at 3.00 Å and 1 Nb at 3.06 Å", "Cr1": "6 Cr (3 at 2.46 and 3 at 2.47 Å) and 6 Nb at 2.87 Å [icosahedron]", "Cr2": "6 Cr (3 at 2.49 and 3 at 2.50 Å), 3 Nb at 2.87 Å and 3 Hf at 2.88 Å [icosahedron]", "Cr3": "6 Cr at 2.41 to 2.50 Å, 4 Nb (1 at 2.85, 2 at 2.89 and 1 at 2.90 Å) and 2 Hf at 2.90 Å [icosahedron]", "Cr4": "6 Cr (2 at 2.41, 1 at 2.46 and 3 at 2.49 Å), 5 Nb (1 at 2.84 and 4 at 2.89 Å) and 1 Hf at 2.89 Å [icosahedron]"}, "lowest_mixture_of_other_formulas": [{"formula": "Cr", "share_of_atoms": 0.667}, {"formula": "Nb", "share_of_atoms": 0.25}, {"formula": "Hf", "share_of_atoms": 0.083}], "energy_above_that_mixture_meV_per_atom": 144}, "structure": {"cell": {"a": 4.904, "c": 8.083}, "sites": [["Hf", "1a", 0, 0, 0], ["Nb", "1a", 0, 0, 0.3802], ["Nb", "1b", "1/3", "2/3", 0.4986], ["Nb", "1b", "1/3", "2/3", 0.8768], ["Cr", "1c", "2/3", "1/3", 0.4396], ["Cr", "1c", "2/3", "1/3", 0.9378], ["Cr", "3d", 0.4974, 0.5026, 0.1911], ["Cr", "3d", 0.836, 0.164, 0.6867]], "relaxed_in": "r²SCAN", "before_relaxation": {"source": "a calculated one from the Alexandria database", "space_group": "P3m1", "cell": {"a": 4.936, "c": 8.096}, "sites": [["Hf", "1a", 0, 0, 0], ["Nb", "1a", 0, 0, 0.3806], ["Nb", "1b", "1/3", "2/3", 0.4988], ["Nb", "1b", "1/3", "2/3", 0.8774], ["Cr", "1c", "2/3", "1/3", 0.4402], ["Cr", "1c", "2/3", "1/3", 0.9376], ["Cr", "3d", 0.4976, 0.5024, 0.1912], ["Cr", "3d", 0.8359, 0.1641, 0.6871]]}}, "notes_on_the_results": {"notes": ["The formation energy is relative to hcp Hf, bcc Nb and antiferromagnetic bcc Cr.", "DFT often gives a metal weak moments that the real one lacks, so this one's may not be real."]}, "run_times": {"relaxation_and_ground_state": ["The learned potential PET-OMat, first guess at the structure, which DFT may not use (12 atoms): 12 s on 4 vCPUs (AMD EPYC).", "r²SCAN single point (12 atoms, 75 k-points, spin-polarised): 3.9 min on 4 vCPUs (AMD EPYC).", "r²SCAN single point (12 atoms, 240 k-points, spin-polarised, light settings): 2.7 min on 16 vCPUs (AMD EPYC).", "r²SCAN relaxation, 4 runs: from 16 s (12 atoms, 288 k-points, 5 steps) to 4.0 min (24 atoms, 300 k-points, spin-polarised, 5 steps) on 16 vCPUs (AMD EPYC), summing to 5.5 min.", "r²SCAN single point, 12 runs (12 atoms): from 15 s (243 k-points, light settings) to 53 s (243 k-points, spin-polarised, light settings) on 4 vCPUs (AMD EPYC), summing to 8.0 min.", "r²SCAN single point, 10 runs (spin-polarised): from 27 s (12 atoms, 600 k-points) to 4.6 min (24 atoms, 300 k-points) on 16 vCPUs (AMD EPYC), summing to 16 min.", "r²SCAN single point with band energies (12 atoms, 600 k-points, bands at 161 k-points, spin-polarised): 49 s on 16 vCPUs (AMD EPYC).", "r²SCAN single point with density of states (12 atoms, 144 k-points, 1,152-point k-mesh for the density of states, spin-polarised): 23 s on 16 vCPUs (AMD EPYC).", "r²SCAN+SOC single point with density of states (12 atoms, 144 k-points, 1,152-point k-mesh for the density of states): 77 s on 16 vCPUs (AMD EPYC).", "Together these used 7.8 vCPU-hours."]}}